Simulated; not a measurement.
{"fragment": "SiHI2", "formula": "SiHI2", "covered_by": "PF3*, 5 in the cell, or 4.3 a nm²", "face": "CoSi(100)", "about": "Part of a network of reactions for the thermal atomic layer deposition of CoSi on itself. The slab was cut from the crystal at rev-vdW-DF2's lattice (a = 4.419 Å), and is 7.5 Å thick, with its lowest 50% of atoms held and Co and Si outermost. In rev-vdW-DF2 it had the lowest surface energy, by only 1 to 3%, of 29 endings of 6 low-index faces that aren't polar, each in its smallest cell, at chemical potentials midway between those of the film's equilibria with its two neighbouring solids. In rev-vdW-DF2's tests of this slab with Cl, CO and an adatom, a finer k-mesh than the energies' moved an energy of adsorption by up to 0.008 eV (0.5%), a wider cell (where the site was the same) by 0.005 eV (0.3%), and more held layers by 0.01 eV (0.7%), where the percentages are of those energies' mean size. The clean slab has no moment in rev-vdW-DF2, but r²SCAN+rVV10 has a magnetic state that is 20 meV an atom lower, which isn't used.", "method": "Plane-wave PAW DFT in our DFT code. rev-vdW-DF2 made the structures and vibrations, from starts that learned potentials proposed, and r²SCAN+rVV10, optB88-vdW and RPBE are single points on those structures. optB88-vdW is close kin to rev-vdW-DF2, so their agreement shows little. RPBE has no dispersion, so it binds large fragments too weakly, to the slab and to each other. A star marks what is adsorbed. Energies are electronic, with no zero-point energy unless they say so. PET-MAD ran with D3 dispersion. The slab is Co48Si48, with its lowest 48 atoms held, in a cell of 1.17 nm² by 25 Å, with a dipole correction. Its k-mesh is 2×2 shifted for structures and 3×3 for energies, which are extrapolated from a Gaussian smearing of 0.2 eV. Each energy had a search for lower electronic states. rev-vdW-DF2's also tested for a magnet, and the other methods have spin only where it found one. In a bond or a structure the slab's atoms are marked (s) and the layer's (l), and z is from the slab's highest atom under the layer alone. Atoms count as bonded within 1.22 times the sum of their covalent radii plus 0.1 Å, and hollows of different stacking aren't told apart. Wavenumbers are with the slab held still, so by the reduced mass the stretch of a bond to one of its atoms is too low, by up to about half where that atom is much the lighter. The layer is held still too, so the stretch of a heavy atom's bond to one of its light atoms can be several times too low. The layer's copies are spectators, and whatever the equation names is added to them. Every structure has that same count, which stay whole on the slab but are arranged anew, and its energy is taken against the layer alone, as its own search arranged it, which needn't be the lowest way. What is added can squeeze the spectators into the rest of a small cell, which can cost more than on a wide face at this coverage. Only a metal atom that is added, bare or in a complex, may bond to spectators, and not if one of its ligands is their like. Any other bond to one counts as another species, and so as another step. Whether such a layer would form, or last at a process's temperature, isn't tested here.", "the_layer_alone_in_rev-vdW-DF2": {"copies_by_their_bonds": {"P to 1 Co": 5}}, "known_errors": ["Against 9 binding energies of H, O and small molecules on Ru, Rh and Ir, derived from measurements, the mean absolute error was 0.33 eV (29% of the mean size) in rev-vdW-DF2, 0.49 (43%) in r²SCAN+rVV10, 0.33 (29%) in optB88-vdW and 0.29 (25%) in RPBE. In rev-vdW-DF2, all of them were too strong. RPBE's error is mostly that of NH₃ and two alkanes, which it binds too weakly or not at all. In rev-vdW-DF2, 7 differences between them of over 0.2 eV (0.61 on average) were 25% off, and 100% had the right sign. So rev-vdW-DF2 missed our pass mark (0.2 eV and 25%, with differences under 50% off and 85% right in sign). Trends between faces are barely tested. No measured case had a halogen, a precursor or a large ligand, or was on Mo or a compound.", "That check is of clean faces. Among spectators only two values were checked, water's binding among O on Ru and CO's barrier to burning among O on Rh (with 0.44 of a layer, against the measured 0.5), and the mean absolute error was 0.18 eV (20% of the mean size) in rev-vdW-DF2, 0.33 (37%) in r²SCAN+rVV10, 0.18 (21%) in optB88-vdW and 0.27 (30%) in RPBE. These are too few for a pass.", "A lower arrangement may exist. A fragment that is no step's reactant has seldom had such a start.", "Of 161 random states and tops on covered faces, a search twice as long from another seed found one lower by over 0.1 eV for 29 (18%), by 1.12 eV at most, and only a higher one for 25. It found one for 1 of the 2 that had none.", "In 14 random cases with no spin in the narrower cells, VASP's r²SCAN+rVV10 gave the saddles' heights over their two ends within 0.008 eV of this program's on average (1.0% of their mean size), and 0.04 eV at worst."], "search": "The learned potential PET-MAD relaxed 68 starts, and then 48 changes to the lowest. Some were set aside, as a spectator rose out of contact with the slab (28 starts); it broke up (3 starts); it bonded to a spectator (1 start). Another learned potential relaxed the lowest again. DFT relaxed 5 of the proposed structures.", "reaction": "2 HI(g) + SiH4(g) → SiHI2* + 2.5 H2(g)", "its_energy_eV": {"covered": {"rev-vdW-DF2": -2.07, "r²SCAN+rVV10": -2.37, "optB88-vdW": -2.18, "RPBE": -0.09, "range": "2.28 eV, 136% of their mean size (0.30 eV without RPBE)", "signs": "agree"}, "clean": {"rev-vdW-DF2": -3.84, "r²SCAN+rVV10": -4.13, "optB88-vdW": -3.66, "RPBE": -2.48}}, "rise_from_the_clean_face_eV": {"rev-vdW-DF2": 1.77, "r²SCAN+rVV10": 1.76, "optB88-vdW": 1.48, "RPBE": 2.39, "range": "0.91 eV, 49% of their mean size (0.29 eV without RPBE)", "signs": "agree"}, "in_rev-vdW-DF2": {"bonded": "Si to 1 Co; I to 1 Si", "bonded_on_the_clean_face": "I to 1 Co and 1 Si; Si to 2 Co and 3 Si; H to 1 Co; I to 1 Co", "bonds_to_the_slab_Å": {"Si2–Co(s)": [2.23], "I4–Si(s)": [2.87]}, "own_bonds_Å": {"I1–Si2": 2.5, "Si2–H3": 1.49, "Si2–I4": 2.65}, "bader_charge_e": 0.11, "bader_charges_e": {"I1": -0.4, "Si2": 1.43, "H3": -0.61, "I4": -0.31}, "work_function_eV": {"the_layer_alone": 5.52, "with_it": 5.57}, "wavenumbers_cm-1": "39 51 70 78 84 101 223 261 375 699 730 2159", "to_the_nearest_spectators_Å": ["I1–F(l) 3.18", "I1–F(l) 3.36", "I4–P(l) 3.53"], "structure_Å": "I1 0.00 0.00 4.24; Si2 0.85 0.78 2.03; H3 0.87 2.25 2.26; I4 3.40 0.43 2.62; Co(s) 0.37 0.15 -0.05; Si(s) 4.42 1.14 0.03; F(l) -0.98 -2.43 2.44; F(l) -1.66 2.59 2.89; P(l) 3.74 3.88 1.99"}, "run_times": ["a search for a fragment's layers with the learned potential PET-MAD (132 atoms): 3,594 s on 16 vCPUs (AMD EPYC).", "anneals by molecular dynamics, and relaxations with a learned potential, and not DFT (116 atoms): 90 s on one shared H100.", "relaxations with a learned potential, and not DFT, 2 runs (116 to 120 atoms): 1 to 2 s each on one shared H100.", "rev-vdW-DF2 relaxation of a slab in our DFT code, 9 runs (116 to 120 atoms): 93 to 389 s each on 16 vCPUs (AMD EPYC, Intel Xeon).", "rev-vdW-DF2 single point on a slab in our DFT code, with a search for lower electronic states, 3 runs (116 to 120 atoms): 25 to 815 s each on 16 vCPUs (AMD EPYC).", "a search for a fragment's poses with the learned potential PET-MAD (100 atoms): 1,032 s on 16 vCPUs (AMD EPYC).", "a search for a fragment's poses among spectators with the learned potential PET-MAD (120 atoms): 1,062 s on 16 vCPUs (Intel Xeon).", "r²SCAN+rVV10 single point on a slab in our DFT code, with a search for lower electronic states, 2 runs (116 to 120 atoms): 217 to 342 s each on 16 vCPUs (AMD EPYC, Intel Xeon).", "optB88-vdW single point on a slab in our DFT code, with a search for lower electronic states, 2 runs (116 to 120 atoms): 58 to 99 s each on 16 vCPUs (AMD EPYC).", "RPBE single point on a slab in our DFT code, with a search for lower electronic states, 2 runs (116 to 120 atoms): 47 to 96 s each on 16 vCPUs (AMD EPYC, Intel Xeon).", "rev-vdW-DF2 force constants of an adsorbate by finite differences in our DFT code (120 atoms): 1,469 s on 16 vCPUs (Intel Xeon)."]}